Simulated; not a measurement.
{"property": "core-level binding energies and their shifts (XPS)", "surface": "bare Pd(111)", "species": "MeOH (methanol), adsorbed whole. Its O is bonded to 1 Pd of the surface.", "structure_from": "r²SCAN+rVV10 in our DFT code relaxed it, after a search with a learned potential. It's the lowest structure found in which the adsorbate stays whole, and its reactions, which may lead lower, weren't searched for. In that functional it lies at -0.69 eV from the clean slab and the free adsorbate.", "series": ["Core levels after adsorption of water and the alcohols, ROH, on bare Pd(111), changing the group R", "Core levels after adsorption of MeOH on the close-packed faces of bare metals, changing the metal"], "slab": "The slab was cut from the bulk crystal, with 4 atomic layers. The lowest 2 are held at the bulk's places. Here its cell has 64 Pd, C, O and 4 H in all, on 1.05 nm², which makes 0.95 of the added species per nm².", "definition": "A binding energy is the energy that takes one electron out of that atom's core shell, with the other electrons relaxed and the nuclei held, as in the main line of an X-ray photoelectron spectrum (XPS). It counts from the Fermi level. For a shift from a gas, the clean face's work function is added. A shift is this line less the other, so that a positive one is a higher binding energy. Its initial-state part is the change in the depth of the shell's Kohn–Sham level without a hole, and its final-state part is the rest, which is negative where the hole is better screened. Satellites, multiplets and vibrations are left out.", "method": "Plane-wave PAW DFT in VASP 6.6.1, in r²SCAN, RPBE and PBEsol, all on that one structure, with a cutoff of 450 eV, real-space projectors, Gaussian smearing of 0.15 eV, a shifted 3×3 mesh, and the Coulomb kernel cut off across the vacuum. The PAW files are Pd, C, O and H. Each energy is the difference of two self-consistent total energies, with and without the hole (ΔSCF). The hole is spherical and has no spin, and the rest of the core is frozen. The runs have no spin. The electron goes to the Fermi level. Our own classical correction, for a charge and its mirror image with the calculated dipole, takes out the repulsion of the hole's periodic images. Charges are Bader's, from critic2, and count the hole's own. They're only a rough guide to a shift, since a hole makes its atom's basin swell, and the border between two atoms of one element moves easily. So a species' gain of Bader electrons overstates what the hole draws from the slab, most of all where its atom is bonded to the surface. A bond here is a distance within about 0.4 Å of the sum of two covalent radii.", "scale": "The calculation gives only differences, so each functional is made to match one measured line of each element, which no shift depends on: O 1s at 539.9 eV in H2O gas (as given by Ozaki et al., 2016); C 1s at 290.84 eV in CH4 gas (as given by Wang and Chong, 2025); Pd 3d5/2 at 335.08 eV from the Fermi level in palladium (as given by NIST Technical Note 1289).", "known_errors": "Our lab check was on faces of metals, clean and with atoms or small molecules. r²SCAN missed 19 measured shifts of the substrate's own top atoms by 0.07 eV on average, or 20% of their mean size (RPBE by 0.06 eV and PBEsol by 0.06 eV), and by 0.1 at most, and had the right sign in 15 of the 15 of 0.2 eV or more. It missed 34 binding energies by 0.20 eV on average, or 0.05% (RPBE by 0.26 eV and PBEsol by 0.27 eV), and by 0.7 at most. In a change of those from one species or surface to another it missed by 0.29 eV, or 23% of the changes' mean size. That met our own marks. On the molecules by which we chose the PAW files, r²SCAN's shifts differed on average from those of all-electron PySCF, whose whole core relaxes, by 0.03 eV for O (2%; 8 molecules; 0.05 eV in the final-state part alone), 0.05 eV for C (1%; 10 molecules; 0.03 eV in the final-state part alone) and 0.12 eV for Pd (in a shift of only 0.0; 2 molecules; 0.01 eV in the final-state part alone). In tests on Al, Cu or Ru, a line moved by 0.02 eV on average and 0.07 at most with the holes twice as far apart, at the same coverage (6 holes, in PBEsol); by 0.01 eV on average and 0.02 at most with a finer k-mesh (6 holes, in PBEsol); by 0.04 eV on average and 0.14 at most with a cutoff of 600 eV and exact projectors (6 holes, in r²SCAN). At the top of a tall species the holes' distance moved one by 0.11 eV. No thicker slab of a metal was tested. No shift of a surface species from a free molecule was checked against measurements, and such a one also has the error of the face's vacuum level. The lines are for this coverage, and include the field of the species in the other cells. In three PBEsol tests outside metals, a quarter of the coverage moved a line by 0.14 to 0.37 eV, or 14 to 27% of the species' change to the vacuum level. A line also depends on its structure: bonds 0.02 Å shorter moved one molecule's Hf 4f by 0.22 eV.", "substrate": {"about": "Its own lines are of a hole in a supercell of 64 atoms of the bulk crystal, at the slab's calculated lattice. The scales' crystals have lattices of their own, so even a pure metal's line can differ a little from the one that sets its scale.", "binding_energy_eV": {"Pd 3d5/2": {"r²SCAN": 335.09, "RPBE": 335.09, "PBEsol": 335.09}}, "clean_face's_work_function_eV": {"r²SCAN": 5.28, "RPBE": 5.08, "PBEsol": 5.4}, "work_function_with_the_species_in_r²SCAN_eV": 4.62}, "lines": [{"line": "O 1s", "atom": "O1", "which_is": "O in MeOH, bonded to H and C, and to Pd of the surface", "atoms_like_it_with_itself": 1, "bond_lengths_ang": {"H": [0.97], "C": [1.44], "surface Pd": [2.28]}, "height_over_the_clean_face's_outermost_heavy_atom_ang": 2.3, "binding_energy_eV": {"r²SCAN": 532.61, "RPBE": 532.59, "PBEsol": 532.55}, "shifts": [{"from": "free MeOH's O bonded to H and C", "eV": {"r²SCAN": -1.21, "RPBE": -1.42, "PBEsol": -1.23}, "initial-state_part_in_r²SCAN_eV": 2.1, "final-state_part_in_r²SCAN_eV": -3.31}], "in_r²SCAN": {"bader_charge_without_and_with_the_hole_e": [-1.14, -0.81], "species'_gain_of_bader_electrons_with_the_hole": 0.38, "correction_for_the_hole's_images_already_included_eV": -0.05}}, {"line": "C 1s", "atom": "C2", "which_is": "C in MeOH, bonded to 3 H and O", "atoms_like_it_with_itself": 1, "bond_lengths_ang": {"H": [1.09, 1.09, 1.1], "O": [1.44]}, "height_over_the_clean_face's_outermost_heavy_atom_ang": 3.0, "binding_energy_eV": {"r²SCAN": 285.91, "RPBE": 285.85, "PBEsol": 285.7}, "shifts": [{"from": "free MeOH's C bonded to 3 H and O", "eV": {"r²SCAN": -1.31, "RPBE": -1.51, "PBEsol": -1.38}, "initial-state_part_in_r²SCAN_eV": 1.24, "final-state_part_in_r²SCAN_eV": -2.55}], "in_r²SCAN": {"bader_charge_without_and_with_the_hole_e": [0.46, -0.64], "species'_gain_of_bader_electrons_with_the_hole": 0.34, "correction_for_the_hole's_images_already_included_eV": -0.09}}, {"line": "Pd 3d5/2", "atom": "Pd3", "which_is": "surface Pd bonded to 9 Pd, and to O of the species", "atoms_like_it_with_itself": 1, "bond_lengths_ang": {"Pd": "2.76 to 2.79", "species O": [2.28]}, "height_over_the_clean_face's_outermost_heavy_atom_ang": 0.1, "binding_energy_eV": {"r²SCAN": 334.97, "RPBE": 334.94, "PBEsol": 334.96}, "shifts": [{"from": "the substrate's own line", "eV": {"r²SCAN": -0.11, "RPBE": -0.14, "PBEsol": -0.13}, "initial-state_part_in_r²SCAN_eV": -0.09, "final-state_part_in_r²SCAN_eV": -0.02}], "in_r²SCAN": {"bader_charge_without_and_with_the_hole_e": [0.11, 0.26], "correction_for_the_hole's_images_already_included_eV": 0.0}}], "agreement_of_the_functionals": {"shifts_whose_sign_they_agree_on": 3, "shifts_whose_sign_they_disagree_on": 0, "their_mean_span": "0.15 eV, or 17% of the shifts' mean size"}, "clean_face's_top_atoms'_binding_energies_in_r²SCAN_eV": ["Pd bonded to 9 Pd, 0.0 Å deep: 334.83", "Pd bonded to 12 Pd, 2.2 Å deep: 335.02"], "structure": {"about": "In Å, with z along the outward normal. The atoms with lines are numbered, and the rest of the species and the slab's nearest atoms follow.", "cell_ang": [[11.004, 0.0, 0.0], [-5.502, 9.529, 0.0], [0.0, 0.0, 21.0]], "atoms": ["O1 0.00 0.00 0.00", "C2 1.03 0.75 0.67", "Pd3 0.12 -0.11 -2.28", "H 1.11 1.77 0.25", "H 0.82 0.80 1.74", "H 1.96 0.22 0.49", "H -0.84 0.46 0.10", "Pd 1.50 2.30 -2.33", "Pd 1.50 -2.49 -2.32", "Pd -1.27 -2.49 -2.32", "Pd 0.10 -1.67 -4.56", "Pd -1.27 2.30 -2.33", "Pd 2.88 -0.10 -2.33", "Pd -2.65 -0.10 -2.33", "Pd 1.47 0.70 -4.57", "Pd -1.27 0.70 -4.57"]}, "run_times": ["the ground state of a slab in VASP, in PBEsol and then RPBE and then r²SCAN (70 atoms): 3,594 s on 16 vCPUs (AMD EPYC).", "a core hole of a slab in VASP, in PBEsol and then RPBE and then r²SCAN, 3 runs (70 atoms): 1,710 to 1,915 s each on 16 vCPUs (AMD EPYC, Intel Xeon)."]}